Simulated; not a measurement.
{"formula": "Cs3Cu2I5", "space_group": "Pnma", "property": "the band gap in LAK, TASK, mTASK or HLE17, semilocal stand-ins for a hybrid", "method": {"name": "a meta-GGA made for gaps, starting from the crystal as relaxed in r²SCAN+rVV10", "program": "VASP 6.6.1", "settings": {"functional": "HLE17"}, "run_in": "HLE17", "in_general": "Each meta-GGA is self-consistent on the ground state's structure and magnetic order, without spin–orbit coupling. Against measured gaps, our mean signed errors for s–p semiconductors and for insulators over 4.5 eV were: TASK +0.1 and −0.5 eV, mTASK +0.4 and +0.5, LAK −0.2 and −2.4, HLE17 −0.3 and −1.7, and r²SCAN −0.6 and −2.5. All were low for oxides with empty d shells, and TASK averaged −0.7 in oxides and fluorides. VASP gives the levels, and our own scripts find the band edges. Any check in GPAW calls Libxc through a wrapper of our own for LAK and HLE17, and makes some of its PAW files afresh.", "caveats": ["HLE17's authors scaled its exchange and correlation empirically, partly to match semiconductors' measured band gaps, and this crystal may have been among those used."]}, "values": {"band_gap_in_HLE17_in_eV": 3.7, "excess_of_the_least_direct_gap_over_the_band_gap_in_HLE17_in_eV": 0}, "structure": {"cell": {"a": 10.089, "b": 11.576, "c": 14.145}, "sites": [["Cs", "4c", 0.0887, 0.25, 0.0505], ["Cs", "8d", 0.0521, 0.5107, 0.3224], ["Cu", "4c", 0.2118, 0.25, 0.4548], ["Cu", "4c", 0.2409, 0.25, 0.6268], ["I", "4c", 0.1593, 0.25, 0.7938], ["I", "4c", 0.2957, 0.25, 0.2841], ["I", "4c", 0.4615, 0.25, 0.0116], ["I", "8d", 0.1938, 0.5589, 0.0497]], "relaxed_in": "r²SCAN+rVV10", "starting_structure": "a measured one from the Crystallography Open Database"}, "notes_on_the_results": {"notes": ["Band gap in HLE17, by VASP, on the structure that r²SCAN+rVV10 gave: 3.70 eV, direct, at Γ.", "Band gap in r²SCAN+rVV10 itself, by our DFT code in the ground state: 2.95 eV, direct, at Γ."]}, "run_times": {"this_calculation": ["VASP, HLE17 ground state and band-edge search (40 atoms, 8 k-points): 3.0 h on 16 vCPUs (Intel Xeon)."]}}